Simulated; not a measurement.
{"material": "amorphous La₃₉Si₃₂Al₂₉ oxynitride with 47% N", "family": "silicate glasses and oxynitrides", "design": {"base": "Si", "second": "Al", "second_percent": 29, "third": "La", "third_percent": 39, "fourth": null, "fourth_percent": 0, "nitrogen": 47}, "nominal_atomic_percent": {"Al": 12.37, "La": 16.64, "N": 26.95, "O": 30.39, "Si": 13.65}, "method": "One cell of this glass, which learned potentials quenched from the melt and DFT then relaxed. One cell's values scatter about the glass's. Springs kept the hot anions from pairing. So fast a quench leaves more disorder than a real glass has, and the composition may really crystallise or unmix. VASP then calculated the cells in r²SCAN+rVV10 at one k-point, without spin. A cell counts as relaxed if no force is over 0.15 eV/Å. A learned potential proposes how the ions follow a strain or a field, and directions in which it slides are pinned. That can leave one cell's modulus a fifth too high. The moduli are Voigt's averages, an upper bound. Neighbours are counted within 1.32 times the cation's usual distance to its three nearest anions, and their means are over the cations. The mean bond length averages each kind of bond's median. The formation energy is from the elements' crystals and molecules, whose runs had their own cutoff and k-meshes, with no correction. The electrons' responses are plain r²SCAN's. The spectrum is of independent electrons on a finer mesh, with the empty bands raised by HSE06's shift. Tauc's line is fitted where α is 30,000 to 200,000 per cm, and no gap is given where it ends well below the cells' lowest transitions. The index is at 633 nm, from ε∞ in a finite field, with that spectrum's dispersion.", "check_against_measurements": {"summary": "Against measurements on dense films and bulk glasses of oxides and oxynitrides, this method's mean error, and its root-mean-square error in a change, were: density 1% low and 5% (45 cases); Young's modulus 18% low and 21% (29 cases); index 1% high and 3% (34 cases); dielectric constant κ 3% low and 37% (76 cases); Tauc gap 13% low and 23% (31 cases, and 1 with no value). Over amorphous materials of all sorts, they were 1% high and 2% for 50 bond lengths, and 1% high and 13% for 53 coordination numbers. No formation energy or thermal conductivity was compared.", "properties": {"density": {"bar": "met", "least_change_taken_as_resolved": "12%"}, "Young's modulus": {"bar": "missed, with an error in a change of 21% (23% among films), against a bar of 11% and 64% for predicting no change", "least_change_taken_as_resolved": "26%"}, "refractive index": {"bar": "missed, with an error in a change of 4.1% among films, against a bar of 3.5% and 19% for predicting no change", "least_change_taken_as_resolved": "7%"}, "dielectric constant κ": {"bar": "missed, with an error in a change of 37% (45% among films), against a bar of 15% and 90% for predicting no change", "least_change_taken_as_resolved": "45%"}, "Tauc gap": {"bar": "missed, with an error in a change of 23%, against a bar of 9% and 39% for predicting no change", "least_change_taken_as_resolved": "26%"}, "mean bond length": {"bar": "missed, with an error in a change of 2.7% among films, against a bar of 2% and 22% for predicting no change", "least_change_taken_as_resolved": "4%"}, "mean coordination number": {"bar": "missed, with an error in a change of 13% (15% among films), against a bar of 10% and 69% for predicting no change", "least_change_taken_as_resolved": "17%"}}}, "known_limit": "In the comparison with measurements, five of nine films with much La or Zr had a calculated κ of 1.6 to 1.8 times the measured one, though two of LaLuO₃ had a third too little. So a rise in κ that comes from adding either may not be real.", "atoms_in_the_cell": {"Al": 13, "La": 17, "N": 28, "O": 31, "Si": 14}, "density_g_per_cm3": 4.789, "youngs_modulus_gpa": 122.598, "mean_coordination": 5.205, "mean_bond_length_angstrom": 2.195, "formation_energy_ev_per_atom": -2.446, "static_dielectric_constant": 18.487, "refractive_index": 2.082, "tauc_gap_ev": 3.997, "bulk_modulus_gpa": 104.548, "shear_modulus_gpa": 46.988, "electronic_dielectric_constant": 4.181, "hse06_gap_between_levels_at_gamma_ev": 3.864, "failures": [], "structure_from_the_learned_potential": {"cubic_cell_side_angstrom": 11.166, "positions_angstrom": {"Al": [[3.235, 5.032, 8.111], [1.419, 10.83, 7.121], [9.449, 8.168, 5.355], [7.907, 10.684, 4.201], [8.736, 8.242, 2.66], [3.846, 9.857, 8.586], [6.381, 7.818, 4.229], [2.969, 1.819, 8.135], [8.249, 7.827, 8.478], [4.629, 6.226, 9.799], [10.213, 9.988, 7.451], [3.579, 2.195, 2.436], [4.695, 6.064, 4.487]], "La": [[9.678, 10.458, 10.519], [0.336, 2.822, 1.313], [0.31, 10.569, 3.616], [4.557, 10.447, 5.485], [2.263, 3.4, 5.354], [1.912, 0.194, 10.737], [2.39, 7.6, 6.163], [7.287, 4.791, 8.063], [5.396, 10.801, 2.172], [10.77, 5.742, 7.553], [9.343, 5.437, 0.247], [6.255, 3.167, 11.096], [3.442, 5.347, 1.801], [6.956, 11.124, 8.289], [9.606, 1.768, 6.207], [0.323, 6.245, 3.496], [6.223, 3.051, 4.104]], "N": [[5.486, 6.739, 2.904], [4.242, 6.629, 8.001], [8.416, 4.048, 4.182], [5.273, 7.389, 11.153], [1.022, 7.041, 9.088], [9.339, 9.501, 3.937], [10.6, 1.801, 10.279], [5.03, 7.636, 5.552], [8.785, 2.621, 1.107], [2.751, 9.629, 4.251], [10.106, 1.911, 3.54], [2.961, 9.01, 10.021], [8.228, 7.133, 4.204], [7.286, 8.31, 1.42], [0.429, 9.085, 11.054], [7.516, 0.679, 2.783], [0.986, 8.538, 2.568], [0.592, 9.962, 8.585], [5.37, 9.959, 11.108], [9.176, 8.583, 7.108], [3.853, 3.345, 7.56], [10.492, 4.516, 2.323], [2.79, 6.778, 3.728], [0.286, 4.476, 10.146], [1.213, 6.428, 0.756], [5.361, 9.341, 7.745], [7.785, 9.027, 9.815], [3.044, 5.27, 10.074]], "O": [[1.764, 2.286, 9.344], [1.971, 5.251, 6.835], [7.806, 0.419, 5.713], [2.008, 1.274, 6.746], [10.005, 7.518, 1.605], [9.31, 0.205, 8.06], [5.826, 4.953, 9.805], [11.107, 4.045, 4.902], [6.829, 7.086, 7.721], [6.431, 9.596, 4.054], [4.828, 3.279, 1.794], [4.426, 1.343, 3.744], [10.829, 3.182, 7.799], [3.483, 0.382, 9.055], [2.806, 9.755, 7.087], [8.447, 3.579, 9.872], [4.951, 1.027, 6.93], [10.11, 0.237, 1.568], [11.109, 7.392, 5.504], [11.13, 10.77, 6.072], [3.558, 8.775, 1.661], [6.064, 2.287, 8.876], [3.122, 0.927, 1.325], [8.965, 6.319, 9.132], [7.073, 5.488, 1.007], [2.235, 3.308, 2.706], [8.778, 5.545, 6.33], [6.528, 3.074, 6.482], [4.101, 4.403, 4.394], [6.378, 5.388, 5.113], [7.929, 0.98, 10.372]], "Si": [[0.441, 7.927, 1.098], [5.381, 7.685, 7.256], [1.422, 5.81, 10.301], [4.122, 8.763, 0.104], [6.656, 8.802, 11.014], [8.997, 1.338, 2.25], [0.252, 2.971, 9.312], [1.211, 8.636, 9.59], [5.339, 2.515, 7.436], [8.977, 2.219, 10.635], [9.978, 3.641, 3.707], [7.994, 5.524, 4.896], [2.613, 8.43, 3.09], [6.314, 6.845, 1.457]]}}, "structure_relaxed_by_dft": {"cubic_cell_side_angstrom": 11.146, "positions_angstrom": {"Al": [[3.28, 5.013, 8.106], [1.425, 10.827, 7.071], [9.44, 8.157, 5.356], [7.91, 10.662, 4.196], [8.732, 8.217, 2.659], [3.836, 9.84, 8.583], [6.374, 7.785, 4.238], [3.039, 1.814, 8.082], [8.259, 7.841, 8.449], [4.637, 6.203, 9.812], [10.188, 10.054, 7.405], [3.434, 2.178, 2.448], [4.675, 6.035, 4.483]], "La": [[9.652, 10.401, 10.477], [0.381, 2.781, 1.326], [0.334, 10.578, 3.58], [4.531, 10.398, 5.474], [2.225, 3.398, 5.363], [1.822, 0.225, 10.645], [2.377, 7.584, 6.171], [7.255, 4.843, 8.072], [5.491, 10.769, 2.176], [10.765, 5.682, 7.549], [9.36, 5.388, 0.247], [6.309, 3.147, 11.127], [3.435, 5.344, 1.775], [6.938, 11.086, 8.281], [9.45, 1.892, 6.207], [0.344, 6.212, 3.494], [6.166, 2.988, 4.213]], "N": [[5.486, 6.716, 2.92], [4.28, 6.607, 8.018], [8.364, 3.992, 4.166], [5.249, 7.385, 0.016], [1.057, 7.033, 9.03], [9.33, 9.477, 3.931], [10.635, 1.781, 10.226], [5.011, 7.62, 5.545], [8.805, 2.635, 1.057], [2.695, 9.593, 4.294], [10.104, 1.908, 3.497], [2.944, 9.011, 10.011], [8.214, 7.098, 4.213], [7.266, 8.323, 1.433], [0.407, 9.046, 11.007], [7.516, 0.693, 2.767], [0.992, 8.504, 2.554], [0.582, 9.967, 8.553], [5.35, 9.963, 11.094], [9.145, 8.645, 7.087], [3.935, 3.36, 7.532], [10.473, 4.522, 2.328], [2.809, 6.753, 3.727], [0.3, 4.484, 10.058], [1.221, 6.413, 0.73], [5.346, 9.329, 7.734], [7.756, 9.014, 9.794], [3.058, 5.248, 10.063]], "O": [[1.804, 2.302, 9.258], [2.007, 5.223, 6.836], [7.734, 0.444, 5.672], [2.092, 1.261, 6.68], [9.98, 7.49, 1.59], [9.271, 0.271, 8.028], [5.84, 4.943, 9.851], [11.043, 4.029, 4.922], [6.855, 7.118, 7.664], [6.438, 9.566, 4.053], [4.7, 3.134, 1.663], [4.365, 1.28, 3.662], [10.845, 3.154, 7.736], [3.502, 0.385, 9.033], [2.793, 9.724, 7.098], [8.482, 3.551, 9.777], [4.974, 1.055, 6.868], [10.069, 0.219, 1.524], [11.083, 7.349, 5.517], [11.113, 10.812, 6.037], [3.558, 8.791, 1.691], [6.015, 2.217, 8.942], [2.478, 1.048, 1.495], [8.963, 6.335, 9.111], [7.089, 5.495, 1.032], [2.203, 3.419, 2.801], [8.778, 5.479, 6.321], [6.689, 3.007, 6.58], [4.136, 4.349, 4.395], [6.36, 5.347, 5.152], [7.939, 0.963, 10.361]], "Si": [[0.438, 7.905, 1.086], [5.376, 7.679, 7.246], [1.441, 5.804, 10.254], [4.094, 8.774, 0.118], [6.629, 8.789, 10.999], [8.995, 1.35, 2.213], [0.284, 2.966, 9.259], [1.209, 8.624, 9.551], [5.4, 2.501, 7.463], [9.008, 2.201, 10.569], [9.945, 3.633, 3.688], [7.975, 5.481, 4.892], [2.604, 8.405, 3.106], [6.311, 6.845, 1.479]]}}, "run_times": ["melt and quench on the learned potential PET-MAD-S 1.6 (with VASP's single points, to correct its pressure), 6 runs (101 to 103 atoms): 6,957 to 11,272 s each on 4 vCPUs (AMD EPYC).", "r²SCAN+rVV10 relaxation in VASP, 6 runs (101 to 103 atoms): 477 to 1,754 s each on 16 vCPUs (AMD EPYC, Intel Xeon).", "r²SCAN response to a field in VASP, 4 runs (101 to 103 atoms): 2,200 to 3,577 s each on 16 vCPUs (AMD EPYC).", "r²SCAN+rVV10 force constants in VASP, 4 runs (101 to 103 atoms): 580 to 1,384 s each on 16 vCPUs (AMD EPYC, Intel Xeon).", "r²SCAN+rVV10 elastic constants in VASP, 6 runs (101 to 103 atoms): 1,128 to 2,119 s each on 16 vCPUs (AMD EPYC, Intel Xeon).", "HSE06 levels in VASP, 4 runs (101 to 103 atoms): 283 to 389 s each on 16 vCPUs (AMD EPYC, Intel Xeon).", "r²SCAN optical spectrum in VASP, 4 runs (101 to 103 atoms): 677 to 1,428 s each on 16 vCPUs (AMD EPYC, Intel Xeon)."]}